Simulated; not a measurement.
{"formula": "GeP4", "space_group": "P2_1/c", "property": "plasma frequency and Fermi velocity", "method": {"name": "r²SCAN", "program": "The DFT code and BoltzTraP2 26.3.1", "known_error": "In our tests on 28 metals, its plasma frequencies missed the measured ones by 13% in the median and were mostly too high, most of all in the magnets Fe and FeSn, at 1.7 and 2.6 times the measured."}, "notes": ["BoltzTraP2 interpolated the bands from 2116 irreducible k-points. The sums over the Fermi surface are at 300 K, without spin–orbit coupling. The plasma frequency is Drude's, unscreened. All electrons are taken to have one mean free path λ, which isn't calculated. Correlations that make electrons heavier are left out."], "values": {"plasma_frequency_eV": 2.01, "rms_fermi_velocity_1e5_m_per_s": 4.05, "resistivity_times_mean_free_path_1e-16_ohm_m2": 53.8, "lowest_plasma_frequency_eV": 1.57, "highest_plasma_frequency_eV": 2.25, "resistivity_times_mean_free_path_along_best_axis_1e-16_ohm_m2": 44.1, "resistivity_times_mean_free_path_along_worst_axis_1e-16_ohm_m2": 71.1}, "structure": {"cell": {"a": 5.296, "b": 4.782, "c": 7.869, "beta": 97.57}, "sites": [["Ge", "2a", 0, 0, 0], ["P", "4e", 0.2528, 0.2066, 0.7544], ["P", "4e", 0.4, 0.6183, 0.0976]], "relaxed_in": "r²SCAN", "starting_structure": "a calculated one from the Alexandria database"}, "ground_state": {"method": "r²SCAN", "program": "dft", "energy_above_hull_meV_per_atom": 145, "magnetic_order": "none"}, "notes_on_the_results": {"notes": ["The plasma frequency is 2.25 eV at 22° from the normal to the bc plane, 2.14 at 10° from [10−1] and 1.57 along b, with a root mean square of 2.01. On their own k-mesh, these sums have 0.19 states per eV and atom at the Fermi level.", "The resistivity times λ is 44.1 × 10⁻¹⁶ Ω m² at 12° from the normal to the bc plane, 52.7 at 12° from c and 71.1 along b, with a harmonic mean of 53.8."]}, "run_times": {"this_property": ["r²SCAN single point with band energies, 7 runs (10 atoms, 224 k-points): from 8 s (bands at 108 k-points) to 24 s (bands at 2,116 k-points) on 16 vCPUs (AMD EPYC), summing to 91 s.", "BoltzTraP2, band interpolation and Boltzmann transport, 4 runs (10 atoms, 6 bands): from 4 s (108 irreducible k-points) to 32 s (2,116 irreducible k-points) on 4 vCPUs (AMD EPYC), summing to 48 s.", "Together these used 27 vCPU-minutes."]}}